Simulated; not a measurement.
{"formula": "La3AuGeSe7", "space_group": "P6_3", "property": "electric field gradients and quadrupole couplings", "method": {"name": "r²SCAN+rVV10", "program": "dft", "known_error": "These runs use's own PAW data, which differ from the ground state's."}, "notes": ["The gradients are for atoms at rest. Vzz is the tensor's principal value of largest size. A coupling is the size of eQVzz/h, for the isotope's tabulated quadrupole moment Q (Stone, IAEA, INDC(NDS)-0833, 2021). A site's number counts its element's sites in the structure's order.", "Spin–orbit coupling is left out, which can move the gradients at and beside Au. In our tests it moved some heavy elements' by next to nothing, and Bi's in Bi₂Se₃ by over half.", "The remaining notes are on the crystal's structure and ground state.", "The gap in r²SCAN+rVV10 is typically 20 to 30% too narrow, by our tests."], "caution": "Some of these results are doubtful; see the notes after them.", "structure": {"cell": {"a": 10.788, "c": 6.163}, "sites": [["La", "6c", 0.1288, 0.3564, 0], ["Au", "2a", 0, 0, 0.0261], ["Ge", "2b", "1/3", "2/3", 0.4133], ["Se", "2b", "1/3", "2/3", 0.7911], ["Se", "6c", 0.0967, 0.2679, 0.5142], ["Se", "6c", 0.1025, 0.5812, 0.2606]], "relaxed_in": "r²SCAN+rVV10", "starting_structure": "a guess, made by putting other elements into another crystal's structure, and relaxing or resizing it with learned potentials"}, "values": {"sites": {"La": {"Vzz_1e21_V_per_m2": -6.81, "asymmetry": 0.85, "isotope": "139La", "quadrupole_coupling_size_MHz": 33.9, "highest_NQR_line_MHz": 6.71}, "Au": {"Vzz_1e21_V_per_m2": 34.9, "asymmetry": 0.0, "Vzz_axis": "along c", "isotope": "197Au", "quadrupole_coupling_size_MHz": 462, "highest_NQR_line_MHz": 231}, "Ge": {"Vzz_1e21_V_per_m2": -1.91, "asymmetry": 0.0, "isotope": "73Ge", "quadrupole_coupling_size_MHz": 9.07, "highest_NQR_line_MHz": 1.51}, "Se1": {"Vzz_1e21_V_per_m2": 32.0, "asymmetry": 0.0}, "Se2": {"Vzz_1e21_V_per_m2": 16.3, "asymmetry": 0.31}, "Se3": {"Vzz_1e21_V_per_m2": 32.3, "asymmetry": 0.04}}}, "ground_state": {"method": "r²SCAN+rVV10", "program": "dft", "energy_above_hull_meV_per_atom": 0, "magnetic_order": "none"}, "notes_on_the_results": {"notes": ["By Löwdin's projections in the DFT code, Au's d orbitals hold 9.68 electrons, and dxy + dx²−y² − (dxz + dyz)/2 − dz² is −0.10, with z along the axis of Vzz. These counts move charge from anions to cations, so they compare only between sites with like neighbours, and to about 0.03 electron. A positive imbalance makes Vzz more positive, but uneven p orbitals, which aren't counted, often outweigh it.", "The gradient at Au is less sure than the known error says. Those of linear gold(I) were 11 to 38% too small, and those of square-planar gold(III) up to 1.9 mm/s off, most of all where the measured one is near zero.", "Where the asymmetry is near 1, Vzz's sign and axis say little."]}, "run_times": {"this_property": ["r²SCAN+rVV10 single point with electric field gradients (24 atoms, 96 k-points): 2.8 min on 4 vCPUs (Intel Xeon).", "r²SCAN+rVV10 single point (24 atoms, 96 k-points): 41 s on 16 vCPUs (AMD EPYC).", "Together these used 22 vCPU-minutes."]}}